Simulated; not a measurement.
{"series": "The Hf–Si system", "what_changes": "the share of Si, and with it the structure", "about": "These values are gathered from the members' own records, and the series may have further members that aren't given here. A pair of members is compared in the methods that have both. The methods disagree on it if two put it in opposite orders, each by more than any stated margin, and it's otherwise too close to tell if one is within that margin. Signs are counted likewise. A percentage is null where the mean size is within the margin. Agreement between methods doesn't show that they're right.", "quantities": [{"quantity": "the mean ρλ at 295 K, in 1e-16 Ω m²", "methods_and_checks": ["Plane-wave PAW DFT in our DFT code, on perfect crystals, each at its functional's own 0 K lattice."], "members": [{"member": "Cu (fcc), as the reference", "r²SCAN": 6.57, "PBEsol": 6.52, "RPBE": 6.92, "r²SCAN with spin–orbit coupling": 6.58, "LAK": 6.59, "TASK": 6.57, "HSE06": 6.58, "r²SCAN in VASP": 6.57}, {"member": "Hf2Si (CuAl2 type)", "r²SCAN": 20.4, "PBEsol": 18.7, "RPBE": 19.5, "r²SCAN with spin–orbit coupling": 20.8, "LAK": 21.2, "TASK": 21.0, "HSE06": 21.6}, {"member": "HfSi (FeB type)", "r²SCAN": 31.7, "PBEsol": 30.6, "RPBE": 31.8, "r²SCAN with spin–orbit coupling": 40.2, "LAK": 32.1, "TASK": 32.5, "HSE06": 33.1}, {"member": "HfSi2 (C49)", "r²SCAN": 22.3, "PBEsol": 22.7, "RPBE": 21.4, "r²SCAN with spin–orbit coupling": 22.5, "LAK": 21.6, "TASK": 23.1, "HSE06": 22.3}], "agreement": {"margin": 0.05, "PBEsol against r²SCAN": {"on_each_member's_sign": {"agree": 4, "disagree": 0}, "on_each_pair's_order": {"agree": 6, "disagree": 0}, "mean_difference": -0.612, "mean_absolute_difference_as_percent_of_the_mean_size": 4.0, "mean_absolute_difference_in_changes_between_members_as_percent_of_their_mean_size": 9.5}, "RPBE against r²SCAN": {"on_each_member's_sign": {"agree": 4, "disagree": 0}, "on_each_pair's_order": {"agree": 6, "disagree": 0}, "mean_difference": -0.337, "mean_absolute_difference_as_percent_of_the_mean_size": 2.8, "mean_absolute_difference_in_changes_between_members_as_percent_of_their_mean_size": 6.1}, "r²SCAN with spin–orbit coupling against r²SCAN": {"on_each_member's_sign": {"agree": 4, "disagree": 0}, "on_each_pair's_order": {"agree": 6, "disagree": 0}, "mean_difference": 2.28, "mean_absolute_difference_as_percent_of_the_mean_size": 11.3, "mean_absolute_difference_in_changes_between_members_as_percent_of_their_mean_size": 33.2}, "LAK against r²SCAN": {"on_each_member's_sign": {"agree": 4, "disagree": 0}, "on_each_pair's_order": {"agree": 6, "disagree": 0}, "mean_difference": 0.13, "mean_absolute_difference_as_percent_of_the_mean_size": 2.4, "mean_absolute_difference_in_changes_between_members_as_percent_of_their_mean_size": 6.3}, "TASK against r²SCAN": {"on_each_member's_sign": {"agree": 4, "disagree": 0}, "on_each_pair's_order": {"agree": 6, "disagree": 0}, "mean_difference": 0.55, "mean_absolute_difference_as_percent_of_the_mean_size": 2.7, "mean_absolute_difference_in_changes_between_members_as_percent_of_their_mean_size": 3.4}, "HSE06 against r²SCAN": {"on_each_member's_sign": {"agree": 4, "disagree": 0}, "on_each_pair's_order": {"agree": 6, "disagree": 0}, "mean_difference": 0.653, "mean_absolute_difference_as_percent_of_the_mean_size": 3.2, "mean_absolute_difference_in_changes_between_members_as_percent_of_their_mean_size": 7.0}}}, {"quantity": "the bulk's mean phonon-limited resistivity at 295 K, in µΩ cm", "methods_and_checks": [{"for": ["Cu (fcc), as the reference"], "about": "Plane-wave PAW DFT in our DFT code, on perfect crystals, each at its functional's own 0 K lattice. The linearised Boltzmann equation was solved with harmonic phonons and their couplings from density-functional perturbation theory. It leaves out thermal expansion, anharmonicity, defects, and scattering by other electrons or by spins. A mean resistivity is that of the mean conductivity. A mean free path is the Fermi surface's ρλ over the resistivity, unless it's weighted by the current. This method passed its lab check on elemental metals. At room temperature the main method differed from the measured phonon-limited resistivities of 7 nonmagnetic cubic metals by 8% on average (6 too low), and gave no value for one hexagonal one. In the one magnet, whose scattering by spins it leaves out, it was 55% too low. It differed from less certain values for Ru by 13% on average (all too low)."}, {"for": ["Hf2Si (CuAl2 type)", "HfSi (FeB type)", "HfSi2 (C49)"], "about": "Plane-wave PAW DFT in our DFT code, on perfect crystals, each at its functional's own 0 K lattice. The linearised Boltzmann equation was solved with harmonic phonons and their couplings from density-functional perturbation theory. It leaves out thermal expansion, anharmonicity, defects, and scattering by other electrons or by spins. A mean resistivity is that of the mean conductivity. A mean free path is the Fermi surface's ρλ over the resistivity, unless it's weighted by the current. This method missed its lab check. At room temperature the main method differed from the measured phonon-limited resistivities of 10 compounds by a factor of 1.6 on average (7 too low). Studies of one compound can differ by 70%. It differed from 16 less certain values, most of which include defects' resistance, by a factor of 1.9 on average (15 too low)."}], "members": [{"member": "Cu (fcc), as the reference", "r²SCAN": 1.66, "PBEsol": 1.62, "RPBE": 1.87}, {"member": "Hf2Si (CuAl2 type)", "r²SCAN": 22.4, "PBEsol": 21.3, "RPBE": 25.1, "r²SCAN with spin–orbit coupling": 23.3}, {"member": "HfSi (FeB type)", "r²SCAN": 17.8, "PBEsol": 17.4, "RPBE": 20.3, "r²SCAN with spin–orbit coupling": 24.3}, {"member": "HfSi2 (C49)", "r²SCAN": 16.3, "PBEsol": 15.5, "RPBE": 18.1, "r²SCAN with spin–orbit coupling": 17.6}], "agreement": {"margin": 0.05, "PBEsol against r²SCAN": {"on_each_member's_sign": {"agree": 4, "disagree": 0}, "on_each_pair's_order": {"agree": 6, "disagree": 0}, "mean_difference": -0.585, "mean_absolute_difference_as_percent_of_the_mean_size": 4.0, "mean_absolute_difference_in_changes_between_members_as_percent_of_their_mean_size": 5.6}, "RPBE against r²SCAN": {"on_each_member's_sign": {"agree": 4, "disagree": 0}, "on_each_pair's_order": {"agree": 6, "disagree": 0}, "mean_difference": 1.8, "mean_absolute_difference_as_percent_of_the_mean_size": 12.4, "mean_absolute_difference_in_changes_between_members_as_percent_of_their_mean_size": 12.8}, "r²SCAN with spin–orbit coupling against r²SCAN": {"on_each_member's_sign": {"agree": 3, "disagree": 0}, "on_each_pair's_order": {"agree": 2, "disagree": 1}, "mean_difference": 2.9, "mean_absolute_difference_as_percent_of_the_mean_size": 15.4, "mean_absolute_difference_in_changes_between_members_as_percent_of_their_mean_size": 91.8}}}, {"quantity": "the mean resistivity of a 10 nm square line with diffuse walls at 295 K, in µΩ cm", "methods_and_checks": ["Plane-wave PAW DFT in our DFT code, on perfect crystals, each at its functional's own 0 K lattice. Each film or square line is a flawless single crystal at 295 K, with the bulk's bands, and with walls that are assumed to scatter every electron diffusely. Grain boundaries, liners, surface states and confinement are left out, so the narrowest widths only show that model's limit. It's solved in the relaxation-time approximation, in which each state takes the transport time of the nearest patch of the Fermi surface in the bulk's full Boltzmann solution for scattering by phonons. A mean is over 192 evenly spread orientations, as for long grains in series. This model passed its lab check on elemental metals' films. With diffuse faces the main method differed from 16 measured rises in resistivity of thin single-crystal films, of 6 elemental metals and nearly all from one laboratory, by 39% on average (12 too low), where our limit for passing is 50%, and gave about half of the one magnet's. It differed from 12 less certain values by a factor of 1.5 on average. An earlier study of this model missed a stricter limit on more films. Lines are unchecked. No compound has a firm check."], "members": [{"member": "Cu (fcc), as the reference", "r²SCAN": 8.12, "PBEsol": 8.03, "RPBE": 8.68}, {"member": "Hf2Si (CuAl2 type)", "r²SCAN": 54.1, "PBEsol": 50.3, "RPBE": 58.1, "r²SCAN with spin–orbit coupling": 55.1}, {"member": "HfSi (FeB type)", "r²SCAN": 48.6, "PBEsol": 47.1, "RPBE": 51.3, "r²SCAN with spin–orbit coupling": 64.6}, {"member": "HfSi2 (C49)", "r²SCAN": 47.6, "PBEsol": 46.5, "RPBE": 49.1, "r²SCAN with spin–orbit coupling": 50.2}], "agreement": {"margin": 0.2, "PBEsol against r²SCAN": {"on_each_member's_sign": {"agree": 4, "disagree": 0}, "on_each_pair's_order": {"agree": 6, "disagree": 0}, "mean_difference": -1.62, "mean_absolute_difference_as_percent_of_the_mean_size": 4.1, "mean_absolute_difference_in_changes_between_members_as_percent_of_their_mean_size": 8.3}, "RPBE against r²SCAN": {"on_each_member's_sign": {"agree": 4, "disagree": 0}, "on_each_pair's_order": {"agree": 6, "disagree": 0}, "mean_difference": 2.19, "mean_absolute_difference_as_percent_of_the_mean_size": 5.5, "mean_absolute_difference_in_changes_between_members_as_percent_of_their_mean_size": 8.3}, "r²SCAN with spin–orbit coupling against r²SCAN": {"on_each_member's_sign": {"agree": 3, "disagree": 0}, "on_each_pair's_order": {"agree": 2, "disagree": 1}, "mean_difference": 6.53, "mean_absolute_difference_as_percent_of_the_mean_size": 13.0, "mean_absolute_difference_in_changes_between_members_as_percent_of_their_mean_size": 230.8}}}]}